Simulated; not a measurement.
{"material": "amorphous SiO₂/largely crystalline HfO₂ with an oxide layer of 50% Cs and 50% Tl", "family": "dipole layers between amorphous silica and largely crystalline hafnia", "design": {"dopant": "Tl", "codopant": "Cs", "share": 50}, "added_cations_1e14_per_cm2": {"Cs": 3.63, "Tl": 3.63}, "method": "Learned potentials made this structure. NEP89 quenched the two films, and PET-MAD relaxed them, and then, with every mass set to 25 u, melted the middle of the stack at 5000 K, held it at 3200 K for 4.5 ps, cooled it to 1400 K in 9 ps and then to 100 K, and relaxed it. r²SCAN at 500 eV (PAW, Γ point, dipole correction) then relaxed it for up to 12 steps, towards 0.12 eV/Å. Atoms tagged 0 stayed where the potentials put them, and those tagged 2 moved as one body. The undoped stacks' and crystalline oxides' values were calculated beforehand in the DFT code, with the same PAW files. A threshold shift is the vacuum step of a blank, which is the same stack with a layer of HfO₂, less this stack's.", "check_against_measurements": "This method missed its check: for six elements, differences between mean shifts were 0.32 V off, where 0.25 was allowed and predicting no change gives 0.44. That supports a large change's direction, and not its size. The other quantities are unchecked. No measured shift was compared for Cs. No measured shift was compared for Tl.", "limits": "There is no silicon channel, gate metal or fixed charge, and the layer was put at the interface by hand. The potentials have no explicit long-range electrostatics. PET-MAD's energies favour large dipoles more than r²SCAN's do, so it probably exaggerates differences between layers. The slab's free faces can set its gap. The melt's height is fixed by an assumed volume for each oxide, which the added thickness mostly repeats.", "note": "This is one small glass. Its step scatters from glass to glass by 0.6 to 1.2 V, depending on the layer, so only the mean of many is a prediction. A state's shares are as the DFT code divides it among the atoms, and another division would give other shares.", "zero_of_the_shifts": "The blank only adds HfO₂ to HfO₂, which should shift nothing, yet its vacuum step lies 0.26 ± 0.05 V from that of the stack with no layer, for an unknown cause. So the zero of these shifts is unsure by about that much, and those from the blank were mostly more negative than the measured ones.", "threshold_shift_of_all_cells_V": {"mean": -1.722, "standard_error": 0.103, "cells": 122, "mean_from_the_stack_with_no_layer": -1.457}, "r2SCAN": {"vacuum_step_hafnia_less_silica_eV": -0.559, "slab_gap_eV": 3.303, "highest_filled_state_shares": {"O": 0.64, "Si": 0.02, "Hf": 0.04, "Tl": 0.29, "Cs": 0.02}, "lowest_empty_state_shares": {"O": 0.32, "Si": 0.01, "Hf": 0.03, "Tl": 0.59, "Cs": 0.05}, "threshold_shift_V": -0.731, "largest_force_left_eV_per_angstrom": 0.06, "dopants": {"Cs": {"effective_coordination_number": 5.86, "oxygen_bond_angstrom": 3.083, "share_of_its_oxygens_on_Si": 0.74, "share_of_its_oxygens_on_Hf": 0.35}, "Tl": {"effective_coordination_number": 2.49, "oxygen_bond_angstrom": 2.454, "share_of_its_oxygens_on_Si": 0.4, "share_of_its_oxygens_on_Hf": 0.6}}, "Si_O_Si_bridges": 45, "oxygens_on_one_Si": 6, "O_O_bonds": 0}, "structure_from_the_learned_potentials": {"cell_angstrom": [10.5, 10.5, 30.0], "elements": "O O O Si O Si Si Si Si O O O Si O O Si O O Si O Si O O Si O Si O Si O Si O O O O O Si O O Si O Si O O O O O O Si O O O O O O O Si O Si Si Si Si O Si O O O O O Si O O O O Hf O Hf Hf O O O O O O O O O Hf Hf O O O Hf O Hf O O O O Hf O Hf O O O Hf O Hf Hf O O O O Hf Hf Hf O Hf Hf O Hf O O O Hf Hf Hf O O O Hf O Hf O O O O O O O O Hf O O O Tl Tl Cs Tl O O Cs Tl O O Cs Cs", "tags": "101001111001011111000011000010001111110101010010000100011110101101010100221221221222211121211122222122112111212212211112111122121221112121111222111111111111", "positions_angstrom": [[2.62, 5.449, 10.459], [8.64, 5.703, 7.767], [4.743, 0.859, 10.285], [5.654, 4.928, 6.957], [6.681, 10.021, 9.066], [5.339, 0.358, 8.912], [0.54, 3.785, 11.997], [3.945, 7.036, 13.958], [1.522, 4.785, 9.441], [6.353, 4.644, 8.403], [8.553, 8.902, 7.648], [2.404, 10.361, 12.09], [1.719, 0.686, 8.748], [7.821, 0.548, 12.111], [8.772, 6.244, 11.951], [9.1, 10.344, 11.542], [1.181, 5.145, 12.631], [10.429, 0.623, 12.026], [2.967, 1.622, 6.178], [2.766, 3.223, 5.868], [8.082, 9.222, 9.146], [2.188, 3.916, 8.236], [7.737, 8.016, 10.288], [1.402, 1.076, 11.644], [8.873, 7.211, 5.62], [7.969, 4.474, 8.614], [9.904, 9.843, 5.608], [2.728, 4.519, 6.821], [9.495, 3.747, 12.429], [0.227, 0.651, 6.148], [0.451, 7.987, 6.989], [4.494, 1.259, 5.685], [6.918, 4.366, 12.491], [9.192, 10.133, 9.914], [8.247, 4.409, 10.168], [3.298, 8.826, 9.022], [1.512, 2.529, 12.428], [7.13, 7.939, 13.175], [8.563, 2.838, 6.226], [1.57, 1.536, 10.1], [8.208, 5.837, 6.196], [4.397, 9.664, 8.215], [2.876, 1.287, 7.773], [3.677, 5.971, 12.746], [8.455, 3.114, 7.839], [5.592, 3.574, 6.092], [9.32, 8.83, 12.19], [9.53, 8.482, 6.435], [0.432, 0.506, 7.764], [6.58, 5.996, 6.149], [1.726, 0.815, 5.486], [1.803, 7.639, 11.954], [4.114, 5.325, 7.082], [0.811, 6.047, 8.775], [7.326, 1.817, 5.81], [8.15, 7.739, 11.877], [6.709, 8.431, 15.972], [6.845, 7.324, 14.74], [2.953, 8.833, 11.914], [1.43, 6.865, 7.523], [2.3, 6.08, 11.92], [1.761, 5.754, 6.372], [8.277, 4.688, 11.785], [0.538, 3.938, 10.372], [8.563, 4.352, 5.54], [3.867, 8.532, 13.24], [5.712, 1.647, 7.924], [3.786, 8.488, 10.557], [5.797, 2.002, 6.353], [1.976, 9.706, 9.298], [2.737, 7.598, 8.153], [9.898, 2.016, 5.844], [8.278, 3.072, 22.7], [9.752, 10.071, 24.085], [4.835, 8.123, 20.159], [9.754, 3.071, 24.085], [1.914, 8.321, 22.982], [9.883, 8.005, 19.956], [0.548, 4.819, 24.452], [3.028, 6.571, 22.697], [7.574, 4.812, 20.926], [5.749, 6.573, 22.503], [8.607, 1.322, 24.513], [3.355, 4.821, 24.511], [8.276, 6.574, 22.701], [1.324, 8.16, 17.321], [1.174, 8.605, 19.277], [6.107, 8.288, 17.976], [0.547, 8.322, 24.455], [5.206, 10.001, 18.593], [5.748, 10.071, 22.504], [4.023, 10.05, 20.283], [2.545, 1.314, 20.893], [8.396, 6.59, 20.279], [0.501, 3.07, 22.497], [5.796, 1.32, 24.46], [3.03, 3.071, 22.696], [8.607, 8.323, 24.514], [4.502, 3.07, 24.087], [2.613, 10.106, 18.88], [7.165, 1.322, 22.989], [3.354, 1.322, 24.51], [4.697, 4.862, 20.184], [7.265, 6.826, 18.693], [7.166, 4.822, 22.987], [1.214, 1.502, 17.031], [3.755, 6.56, 20.628], [8.804, 9.892, 20.371], [0.498, 10.07, 22.498], [2.246, 4.742, 20.955], [0.499, 6.572, 22.498], [8.608, 4.824, 24.512], [2.612, 6.724, 17.068], [7.163, 8.322, 22.99], [1.917, 4.819, 22.982], [8.062, 1.286, 20.823], [1.196, 4.616, 19.22], [1.438, 1.372, 18.931], [7.564, 8.368, 20.953], [4.498, 10.07, 24.088], [9.824, 5.184, 19.733], [2.692, 3.099, 18.97], [0.095, 2.814, 19.504], [3.819, 3.064, 20.627], [1.916, 1.321, 22.981], [9.752, 6.572, 24.084], [6.135, 1.512, 16.884], [5.796, 4.82, 24.457], [7.784, 9.983, 18.667], [4.499, 6.57, 24.087], [5.751, 3.07, 22.503], [6.555, 1.165, 18.654], [5.349, 6.682, 14.595], [0.094, 10.4, 19.511], [3.354, 8.321, 24.509], [2.276, 6.57, 19.182], [0.547, 1.322, 24.452], [1.507, 5.032, 17.251], [4.49, 7.247, 17.497], [7.659, 2.94, 18.802], [8.762, 3.237, 20.344], [3.026, 10.071, 22.698], [8.276, 10.072, 22.701], [5.795, 8.321, 24.462], [7.19, 3.939, 14.803], [5.575, 0.59, 12.522], [4.863, 3.642, 10.734], [0.431, 3.272, 15.82], [2.787, 6.914, 15.056], [2.386, 8.426, 20.91], [10.406, 7.307, 14.614], [5.966, 4.595, 17.848], [7.882, 6.187, 15.102], [5.027, 1.524, 20.085], [8.312, 0.41, 15.252], [3.663, 0.164, 15.955]]}, "structure_after_r2SCAN": {"cell_angstrom": [10.5, 10.5, 30.0], "elements": "O O O Si O Si Si Si Si O O O Si O O Si O O Si O Si O O Si O Si O Si O Si O O O O O Si O O Si O Si O O O O O O Si O O O O O O O Si O Si Si Si Si O Si O O O O O Si O O O O Hf O Hf Hf O O O O O O O O O Hf Hf O O O Hf O Hf O O O O Hf O Hf O O O Hf O Hf Hf O O O O Hf Hf Hf O Hf Hf O Hf O O O Hf Hf Hf O O O Hf O Hf O O O O O O O O Hf O O O Tl Tl Cs Tl O O Cs Tl O O Cs Cs", "tags": "101001111001011111000011000010001111110101010010000100011110101101010100221221221222211121211122222122112111212212211112111122121221112121111222111111111111", "positions_angstrom": [[2.7, 5.478, 10.395], [8.64, 5.703, 7.767], [4.74, 0.857, 10.274], [5.654, 4.928, 6.957], [6.681, 10.021, 9.066], [5.336, 0.361, 8.904], [0.665, 3.792, 12.003], [4.169, 7.044, 13.819], [1.564, 4.806, 9.436], [6.353, 4.644, 8.403], [8.553, 8.902, 7.648], [2.521, 10.364, 12.073], [1.719, 0.686, 8.748], [7.944, 0.468, 12.165], [8.898, 6.199, 11.859], [9.205, 10.297, 11.522], [1.362, 5.136, 12.615], [10.533, 0.574, 12.018], [2.967, 1.622, 6.178], [2.766, 3.223, 5.868], [8.082, 9.222, 9.146], [2.188, 3.916, 8.236], [7.789, 7.995, 10.253], [1.493, 1.062, 11.638], [8.873, 7.211, 5.62], [7.969, 4.474, 8.614], [9.904, 9.843, 5.608], [2.728, 4.519, 6.821], [9.619, 3.746, 12.424], [0.227, 0.651, 6.148], [0.451, 7.987, 6.989], [4.494, 1.259, 5.685], [7.054, 4.31, 12.544], [9.199, 10.149, 9.889], [8.267, 4.355, 10.162], [3.324, 8.836, 8.982], [1.612, 2.511, 12.423], [7.291, 7.905, 13.1], [8.563, 2.838, 6.226], [1.588, 1.535, 10.094], [8.208, 5.837, 6.196], [4.406, 9.685, 8.162], [2.876, 1.287, 7.773], [3.882, 5.988, 12.601], [8.455, 3.114, 7.839], [5.592, 3.574, 6.092], [9.477, 8.764, 12.082], [9.53, 8.482, 6.435], [0.432, 0.506, 7.764], [6.58, 5.996, 6.149], [1.726, 0.815, 5.486], [1.953, 7.649, 11.946], [4.114, 5.325, 7.082], [0.811, 6.047, 8.775], [7.326, 1.817, 5.81], [8.282, 7.693, 11.808], [6.944, 8.431, 15.848], [7.043, 7.29, 14.658], [3.096, 8.849, 11.865], [1.43, 6.865, 7.523], [2.448, 6.091, 11.874], [1.761, 5.754, 6.372], [8.374, 4.65, 11.775], [0.619, 3.949, 10.387], [8.563, 4.352, 5.54], [4.102, 8.551, 13.122], [5.712, 1.647, 7.924], [3.876, 8.496, 10.484], [5.797, 2.002, 6.353], [2.002, 9.708, 9.292], [2.737, 7.598, 8.153], [9.898, 2.016, 5.844], [8.67, 3.138, 22.444], [10.144, 10.137, 23.829], [5.198, 8.184, 19.892], [10.145, 3.137, 23.829], [2.306, 8.386, 22.726], [10.232, 8.074, 19.726], [0.939, 4.885, 24.196], [3.419, 6.636, 22.441], [7.92, 4.876, 20.676], [6.14, 6.638, 22.247], [8.998, 1.388, 24.257], [3.747, 4.887, 24.255], [8.668, 6.64, 22.445], [1.637, 8.229, 17.103], [1.518, 8.677, 19.052], [6.381, 8.309, 17.866], [0.939, 8.387, 24.199], [5.55, 10.086, 18.384], [6.139, 10.137, 22.248], [4.359, 10.145, 20.06], [2.913, 1.37, 20.644], [8.756, 6.648, 20.049], [0.893, 3.136, 22.241], [6.187, 1.386, 24.204], [3.421, 3.137, 22.44], [8.999, 8.389, 24.258], [4.893, 3.136, 23.831], [2.961, 10.176, 18.644], [7.556, 1.388, 22.733], [3.746, 1.388, 24.254], [5.044, 4.935, 19.901], [7.609, 6.848, 18.471], [7.558, 4.888, 22.731], [1.546, 1.516, 16.781], [4.106, 6.625, 20.37], [9.147, 9.953, 20.109], [0.89, 10.136, 22.242], [2.622, 4.804, 20.706], [0.891, 6.637, 22.242], [9.0, 4.89, 24.256], [2.899, 6.766, 16.877], [7.554, 8.388, 22.734], [2.308, 4.885, 22.726], [8.396, 1.346, 20.562], [1.529, 4.666, 18.995], [1.776, 1.431, 18.68], [7.907, 8.435, 20.689], [4.89, 10.136, 23.832], [10.166, 5.235, 19.512], [3.026, 3.154, 18.72], [0.425, 2.869, 19.237], [4.169, 3.143, 20.368], [2.307, 1.387, 22.725], [10.144, 6.637, 23.828], [6.512, 1.543, 16.619], [6.188, 4.886, 24.201], [8.134, 10.05, 18.407], [4.891, 6.636, 23.831], [6.142, 3.136, 22.247], [6.904, 1.23, 18.402], [5.54, 6.669, 14.502], [0.434, 10.462, 19.257], [3.746, 8.387, 24.253], [2.577, 6.634, 18.972], [0.938, 1.388, 24.196], [1.81, 5.076, 17.037], [4.774, 7.274, 17.327], [7.988, 3.017, 18.553], [9.099, 3.304, 20.083], [3.418, 10.137, 22.441], [8.667, 10.138, 22.444], [6.186, 8.387, 24.206], [7.779, 3.802, 14.799], [5.717, 0.626, 12.523], [4.957, 3.637, 10.795], [0.826, 3.301, 15.57], [2.976, 6.927, 14.872], [2.77, 8.501, 20.662], [10.584, 7.335, 14.583], [6.301, 4.701, 17.586], [8.085, 6.159, 15.021], [5.373, 1.615, 19.826], [8.805, 0.275, 15.255], [4.001, 0.139, 15.807]]}, "run_times": ["melt and quench of 2 cells with the learned potential PET-MAD, 64 runs (156 atoms): 1,880 to 4,487 s each on 4 vCPUs (AMD EPYC, Intel Xeon).", "r²SCAN relaxation, 124 runs (156 atoms): 123 to 1,184 s each on 16 vCPUs (AMD EPYC, Intel Xeon).", "HSE06 single point, 4 runs (156 atoms): 455 to 1,571 s each on 16 vCPUs (AMD EPYC, Intel Xeon)."]}